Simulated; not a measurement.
{"formula": "Co5ZnAl2B2", "space_group": "P4/mbm", "property": "plasma frequency and Fermi velocity", "method": {"name": "r²SCAN", "program": "The DFT code and BoltzTraP2 26.3.1", "known_error": "In our tests on 28 metals, its plasma frequencies missed the measured ones by 13% in the median and were mostly too high, most of all in the magnets Fe and FeSn, at 1.7 and 2.6 times the measured."}, "notes": ["BoltzTraP2 interpolated the bands from 475 irreducible k-points. The sums over the Fermi surface are at 300 K, without spin–orbit coupling. The plasma frequency is Drude's, unscreened. All electrons are taken to have one mean free path λ, which isn't calculated. Correlations that make electrons heavier are left out.", "These are the figures of the magnetic order that is given, and can change much with that order.", "The remaining notes are on the crystal's structure and ground state.", "r²SCAN puts the magnetic metals Cr, Fe and Co too low in energy beside many of their compounds, so one that has been made can seem unstable, most of all where that element is among its competing phases."], "caution": "The crystal's structure or ground state is in some doubt; see the notes after the results.", "structure": {"cell": {"a": 8.48, "c": 2.784}, "sites": [["Co", "2c", 0, 0.5, 0.5], ["Co", "8j", 0.0705, 0.2186, 0.5], ["Zn", "2a", 0, 0, 0], ["Al", "4g", 0.1763, 0.6763, 0], ["B", "4g", 0.375, 0.875, 0]], "relaxed_in": "r²SCAN", "starting_structure": "a calculated one from the Alexandria database"}, "values": {"plasma_frequency_eV": 2.6, "rms_fermi_velocity_1e5_m_per_s": 3.14, "resistivity_times_mean_free_path_1e-16_ohm_m2": 24.4, "lowest_plasma_frequency_eV": 1.85, "highest_plasma_frequency_eV": 3.67, "resistivity_times_mean_free_path_along_best_axis_1e-16_ohm_m2": 12.6, "resistivity_times_mean_free_path_along_worst_axis_1e-16_ohm_m2": 45.3}, "ground_state": {"method": "r²SCAN", "program": "dft", "energy_above_hull_meV_per_atom": 47, "magnetic_order": "antiferromagnetic", "kind_of_order_is_decided_in_this_method": false}, "notes_on_the_results": {"notes": ["The plasma frequency is 1.85 eV in the ab plane and 3.67 along c, with a root mean square of 2.60. On their own k-mesh, these sums have 0.26 states per eV and atom at the Fermi level.", "The resistivity times λ is 45.3 × 10⁻¹⁶ Ω m² in the ab plane and 12.6 along c, with a harmonic mean of 24.4.", "The remaining notes are on the crystal's structure and ground state.", "The magnetic order is undecided, since the lowest states are too close to rank with confidence. DFT often gives a metal weak moments that the real one lacks, so this one's may not be real."]}, "run_times": {"this_property": ["r²SCAN single point with band energies, 6 runs (20 atoms, 450 k-points, spin-polarised): from 36 s (bands at 188 k-points) to 2.0 min (bands at 320 k-points) on 16 vCPUs, summing to 7.5 min.", "BoltzTraP2, band interpolation and Boltzmann transport, 3 runs (20 atoms, 22 bands): from 6 s (78 irreducible k-points) to 10 s (475 irreducible k-points) on 4 vCPUs (AMD EPYC), summing to 23 s.", "Together these used 2.0 vCPU-hours."]}}